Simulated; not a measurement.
{"formula": "RbBi(SeO4)2", "space_group": "P-3", "property": "elastic stiffness", "method": {"name": "r²SCAN, from the stresses under strains of about 1% with the atoms relaxed, at 0 K", "program": "dft", "known_error": "In our tests of r²SCAN on semiconductors and insulators without moments, the bulk modulus was typically 6% from the measured one (167 crystals), and the shear modulus 4%, mostly too high (57)."}, "notes": ["The constants are the independent ones, in Voigt's notation, with x along a and y in the plane of a and b.", "The first three moduli are a polycrystal's, as Hill's means of Reuss's and Voigt's bounds, and they give the sound speeds and the Debye temperature. The hydrostatic bulk modulus is a single crystal's, in the limit of zero pressure. The minimum conductivity is Cahill's estimate of what vibrations alone would carry in the same solid fully disordered, at high temperature, and isn't the crystal's.", "An elastically stable crystal can still have unstable vibrations.", "The values leave out spin–orbit coupling.", "The remaining notes are on the crystal's structure and ground state.", "With spin–orbit coupling a gap in r²SCAN is usually too narrow, so it needn't be nearer the real one than the gap without."], "structure": {"cell": {"a": 5.294, "c": 8.829}, "sites": [["Rb", "1a", 0, 0, 0], ["Bi", "1b", 0, 0, 0.5], ["Se", "2d", "1/3", "2/3", 0.2668], ["O", "2d", "1/3", "2/3", 0.0838], ["O", "6g", 0.0486, 0.3642, 0.3322]], "relaxed_in": "r²SCAN", "starting_structure": "a calculated one, made by putting other elements into a structure from the Materials Project or the Crystallography Open Database and relaxing it with the learned potential PET-OMat"}, "values": {"bulk_modulus_GPa": 15.6, "shear_modulus_GPa": 10.8, "young_modulus_GPa": 26.3, "poisson_ratio": 0.22, "elastically_stable": true, "elastic_constants_GPa": {"C11": 33.7, "C12": 8.5, "C13": 10.6, "C33": 18.5, "C44": 13.0, "C14": 1.5, "C15": -2.0}, "density_g_per_cm3": 4.5, "hydrostatic_bulk_modulus_GPa": 15.1, "bulk_modulus_bounds_GPa": [15.1, 16.1], "shear_modulus_bounds_GPa": [10.1, 11.5], "universal_anisotropy_index": 0.76, "bulk_over_shear_modulus": 1.45, "young_moduli_along_x_y_z_GPa": [26.8, 26.8, 13.2], "linear_compressibilities_along_x_y_z_per_TPa": [14.2, 14.2, 37.8], "longitudinal_sound_speed_km_per_s": 2.58, "transverse_sound_speed_km_per_s": 1.55, "mean_sound_speed_km_per_s": 1.71, "debye_temperature_K": 195, "minimum_lattice_thermal_conductivity_W_per_m_K": 0.46}, "ground_state": {"method": "r²SCAN", "program": "dft", "energy_above_hull_meV_per_atom": 25, "magnetic_order": "none"}, "notes_on_the_results": {"notes": ["The remaining notes are on the crystal's structure and ground state.", "The crystal lies 25 meV per atom above another structure of this formula, one built by analogy with a form of RbLaSe₂O₈, in space group P2_1/c.", "Without spin–orbit coupling, a wide gap in r²SCAN of an oxide of Bi is typically within about 10% of the measured edge of absorption."]}, "run_times": {"this_property": ["r²SCAN relaxation in a fixed cell for the elastic constants, 5 runs (12 atoms, 150 k-points): from 12 s (6 steps) to 31 s (5 steps) on 16 vCPUs, summing to 1.9 min."]}}